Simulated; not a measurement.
{"formula": "Rb4LaCe3Te8", "space_group": "R-3m", "property": "magnetic ground state among collinear orders", "method": {"name": "r²SCAN+rVV10", "program": "dft", "known_error": "On compounds of Ce, Yb and the actinides in our tests, it told rightly whether a magnet has a net moment or is an antiferromagnet in 29 of 41, and gave moments to 30 of 43 that have no magnetic order. Its competing phases and elements may have used any of our builds. Put on one zero, their energies agreed within 0.13 meV per atom in nine of ten, but about one magnetic run in fifty ended in another state."}, "notes": ["The moments are spins alone, and a site's is that within a sphere whose radius is about 0.4 of its atom's shortest bond.", "The values with spin–orbit coupling rest on a further run, with no atom moved and the spins started along c. All the others leave it out. A small change in Ce's spin doesn't show that the coupling matters little.", "r²SCAN leaves the 4f electron of trivalent Ce at the Fermi level, which can make an insulator a metal. A partly filled 4f shell has several states in r²SCAN, and a calculation can end in one that is up to 0.1 eV per atom above the lowest.", "The moment on Ce is the spin alone, without the orbital moment, which opposes the spin and is usually larger."], "caution": "Some of these results are doubtful; see the notes after them.", "values": {"magnetic_order": "ferrimagnetic", "kind_of_order_is_decided_in_this_method": false, "net_moment_μB_per_formula_unit": 1.0, "magnetisation_T": 0.018, "site_moments_μB": {"Ce": [1.04, -1.05]}, "with_spin_orbit": {"sizes_of_spin_moments_μB": {"Ce": 1.03}, "net_spin_moment_μB_per_formula_unit": 0.99}, "without_it_on_the_same_k_points": {"sizes_of_spin_moments_μB": {"Ce": 1.04}, "net_spin_moment_μB_per_formula_unit": 1.0}, "list_of_orders": [{"order": "the ground state's order (spins opposed in 2/3 of the Ce–Ce pairs at 4.68 Å and 2/3 at 8.84 Å)", "energy_meV_per_magnetic_atom": -108}, {"order": "spins opposed in 2/3 of the Ce–Ce pairs at 4.68 Å and 1/3 at 8.84 Å", "energy_meV_per_magnetic_atom": -108}, {"order": "spins opposed in none of the Ce–Ce pairs at 4.68 Å and all at 8.84 Å", "energy_meV_per_magnetic_atom": -107}, {"order": "parallel spins", "energy_meV_per_magnetic_atom": 0}]}, "structure": {"cell": {"a": 9.363, "c": 25.235}, "sites": [["Rb", "3a", 0, 0, 0], ["Rb", "9e", 0.5, 0, 0], ["La", "3b", 0, 0, 0.5], ["Ce", "9d", 0.5, 0, 0.5], ["Te", "6c", 0, 0, 0.2359], ["Te", "18h", 0.1656, 0.8344, 0.0971]], "relaxed_in": "r²SCAN+rVV10", "starting_structure": "a calculated one from the Alexandria database"}, "ground_state": {"method": "r²SCAN+rVV10", "program": "dft", "energy_above_hull_meV_per_atom": 0}, "notes_on_the_results": {"notes": ["By their coarse meshes of k-points, the list's energies can be several meV off.", "The magnetic order is undecided, since the lowest states are too close to rank with confidence. One of them has opposed spins and no net moment, and the values are for another. Spins are opposed in 2/3 of the Ce–Ce pairs at 4.68 Å.", "No state is clearly lower than this one, of those found from five collinear starts. The list's distances and energies, per Ce, are from rougher runs with fewer k-points, on the structure relaxed from parallel spins. With the full k-points, and relaxed only where that promised a gain, this state lies 0.6 meV per Ce below parallel spins. Relaxing this order promised next to no gain, so its structure is the one to which the parallel start relaxed. The list leaves out the state without moments, which lies at +586.", "Started afresh as the opposed orders were, parallel spins lie at −107 meV per Ce too, with another filling of the orbitals. So the differences from parallel spins in the list aren't couplings of the spins, and the order is in doubt.", "Beside the open 4f shell of trivalent Ce, the gap in r²SCAN+rVV10 usually opens at the 4f levels, and one of this size was typically a third of HSE06's in our tests."]}}